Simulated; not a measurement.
{"formula": "TiTa3In2C2", "space_group": "P3m1", "property": "electric field gradients and quadrupole couplings", "method": {"name": "r²SCAN", "program": "dft", "known_error": "In our tests on 74 crystals, 83 quadrupole couplings of various elements lay typically 10% from the measured ones, and within 25% four times in five, though small ones can be far off."}, "notes": ["The gradients are for atoms at rest. Vzz is the tensor's principal value of largest size. A coupling is the size of eQVzz/h, for the isotope's tabulated quadrupole moment Q (Stone, IAEA, INDC(NDS)-0833, 2021). A site's number counts its element's sites in the structure's order.", "Spin–orbit coupling is left out, which can move the gradients at and beside Ta and In. In our tests it moved some heavy elements' by next to nothing, and Bi's in Bi₂Se₃ by over half."], "values": {"sites": {"Ti": {"Vzz_1e21_V_per_m2": 2.14, "asymmetry": 0.0, "isotope": "49Ti", "quadrupole_coupling_size_MHz": 12.8, "highest_NQR_line_MHz": 2.74}, "Ta1": {"Vzz_1e21_V_per_m2": 10.8, "asymmetry": 0.0, "isotope": "181Ta", "quadrupole_coupling_size_MHz": 827, "highest_NQR_line_MHz": 177}, "Ta2": {"Vzz_1e21_V_per_m2": 12.4, "asymmetry": 0.0, "isotope": "181Ta", "quadrupole_coupling_size_MHz": 951, "highest_NQR_line_MHz": 204}, "Ta3": {"Vzz_1e21_V_per_m2": 12.1, "asymmetry": 0.0, "isotope": "181Ta", "quadrupole_coupling_size_MHz": 931, "highest_NQR_line_MHz": 200}, "In1": {"Vzz_1e21_V_per_m2": -19.7, "asymmetry": 0.0, "Vzz_axis": "along c", "isotope": "115In", "quadrupole_coupling_size_MHz": 367, "highest_NQR_line_MHz": 61.1}, "In2": {"Vzz_1e21_V_per_m2": -21.0, "asymmetry": 0.0, "Vzz_axis": "along c", "isotope": "115In", "quadrupole_coupling_size_MHz": 391, "highest_NQR_line_MHz": 65.2}, "C1": {"Vzz_1e21_V_per_m2": 0.23, "asymmetry": 0.0}, "C2": {"Vzz_1e21_V_per_m2": 0.19, "asymmetry": 0.0}}}, "structure": {"cell": {"a": 3.132, "c": 14.441}, "sites": [["Ti", "1a", 0, 0, 0], ["Ta", "1a", 0, 0, 0.3339], ["Ta", "1b", "1/3", "2/3", 0.5022], ["Ta", "1b", "1/3", "2/3", 0.8372], ["In", "1a", 0, 0, 0.6696], ["In", "1b", "1/3", "2/3", 0.1654], ["C", "1c", "2/3", "1/3", 0.4177], ["C", "1c", "2/3", "1/3", 0.9233]], "relaxed_in": "r²SCAN", "starting_structure": "a guess, made by putting other elements into a structure that a learned potential had relaxed, and scaling its cell"}, "ground_state": {"method": "r²SCAN", "program": "dft", "energy_above_hull_meV_per_atom": 27, "magnetic_order": "none"}, "notes_on_the_results": {"notes": ["By Löwdin's projections, In1's p orbital along the axis of Vzz holds 1.01 electrons, and the two across it 0.66 each on average; In2's p orbital along the axis of Vzz holds 1.04 electrons, and the two across it 0.66 each on average. These counts move charge from anions to cations, so they compare only between sites with like neighbours, and to about 0.03 electron. In our tests such counts followed large changes of a gradient, but not always those of about 10%.", "At Ti, Ta1, Ta2, Ta3, C1 and C2, a coarser mesh of k-points may change the gradient by up to a quarter, or by 0.04 × 10²¹ V/m² where it is small."]}, "run_times": {"this_property": ["r²SCAN single point with electric field gradients, 2 runs (8 atoms): 12 s (2,000 k-points) and 23 s (3,528 k-points) on 16 vCPUs (AMD EPYC).", "r²SCAN single point (8 atoms, 972 k-points): 35 s on 4 vCPUs (AMD EPYC).", "Together these used 12 vCPU-minutes."]}}